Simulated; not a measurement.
{"formula": "La2MgTiO6", "space_group": "R-3", "property": "elastic stiffness", "method": {"name": "r²SCAN, from the stresses under small strains with the atoms relaxed, at 0 K", "program": "dft", "known_error": "In our tests of r²SCAN on semiconductors and insulators without moments, the bulk modulus was typically 6% from the measured one (167 crystals), and the shear modulus 4%, mostly too high (57)."}, "notes": ["The remaining notes are on the crystal's structure and ground state.", "In a wide-gap oxide of Ti, V, Nb, Ta, Mo or W, the gap in r²SCAN is typically 0 to 15% below the measured edge of absorption, by our tests."], "caution": "Some of these results are doubtful; see the notes after them.", "structure": {"cell": {"a": 5.591, "c": 13.459}, "sites": [["La", "6c", 0, 0, 0.2499], ["Mg", "3a", 0, 0, 0], ["Ti", "3b", 0, 0, 0.5], ["O", "18f", 0.0101, 0.4348, 0.2487]], "relaxed_in": "r²SCAN", "starting_structure": "a calculated one from the Open Quantum Materials Database"}, "values": {"bulk_modulus_GPa": null, "shear_modulus_GPa": null, "young_modulus_GPa": null, "poisson_ratio": null, "elastically_stable": null, "elastic_constants_GPa": null, "density_g_per_cm3": 6.1}, "ground_state": {"method": "r²SCAN", "program": "dft", "energy_above_hull_meV_per_atom": 6, "magnetic_order": "none"}, "notes_on_the_results": {"notes": ["A strain of about 1% moves atoms by up to 0.25 Å, too far for the stresses to be taken as linear in it, so there are no reliable elastic constants. The crystal is very soft along that motion, or unstable. Atoms of the site O move furthest, one of them roughly along [11−1], under the strain ε₃ = +1%, ε₄ = +1.5% (x along a and y in the plane of a and b).", "A linear fit to the stresses all the same gives, in GPa, C₁₁ = 255, C₁₂ = 121, C₁₃ = 110, C₃₃ = 237, C₄₄ = 86.6, C₁₄ = 13.8, C₁₅ = 13.5 (atoms relaxed under strains of about 1%, x along a and y in the plane of a and b). Hill's mean of those gives a bulk modulus of 159 GPa and a shear modulus of 72.7 GPa. These numbers may be far off, and don't count as results.", "The remaining notes are on the crystal's structure and ground state.", "The crystal lies 6 meV per atom above another structure of this formula, a measured one (COD 1521493) in space group P2_1/c."]}, "run_times": {"this_property": ["r²SCAN relaxation in a fixed cell for the elastic constants, 4 runs (10 atoms, 162 k-points): from 19 s (7 steps) to 24 s (9 steps) on 16 vCPUs (AMD EPYC), summing to 88 s."]}}